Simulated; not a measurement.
{"material": "amorphous Hf₅₇Nb₃₁Al₁₂ oxide", "family": "amorphous high-κ oxides", "design": {"base": "Hf", "second": "Nb", "second_percent": 31, "third": "Al", "third_percent": 12, "fourth": null, "fourth_percent": 0, "nitrogen": 0}, "nominal_atomic_percent": {"Al": 3.88, "Hf": 18.42, "Nb": 10.02, "O": 67.69}, "method": "One cell of this glass, which learned potentials quenched from the melt and DFT then relaxed. One cell's values scatter about the glass's. Springs kept the hot anions from pairing. So fast a quench leaves more disorder than a real glass has, and the composition may really crystallise or unmix. VASP then calculated the cells in r²SCAN+rVV10 at one k-point, without spin. A cell counts as relaxed if no force is over 0.15 eV/Å. A learned potential proposes how the ions follow a strain or a field, and directions in which it slides are pinned. That can leave one cell's modulus a fifth too high. The moduli are Voigt's averages, an upper bound. Neighbours are counted within 1.32 times the cation's usual distance to its three nearest anions, and their means are over the cations. The mean bond length averages each kind of bond's median. The formation energy is from the elements' crystals and molecules, whose runs had their own cutoff and k-meshes, with no correction. The electrons' responses are plain r²SCAN's. The spectrum is of independent electrons on a finer mesh, with the empty bands raised by HSE06's shift. Tauc's line is fitted where α is 30,000 to 200,000 per cm, and no gap is given where it ends well below the cells' lowest transitions. The index is at 633 nm, from ε∞ in a finite field, with that spectrum's dispersion.", "check_against_measurements": {"summary": "Against measurements on dense films and bulk glasses of oxides and oxynitrides, this method's mean error, and its root-mean-square error in a change, were: density 1% low and 5% (45 cases); Young's modulus 18% low and 21% (29 cases); index 1% high and 3% (34 cases); dielectric constant κ 3% low and 37% (76 cases); Tauc gap 13% low and 23% (31 cases, and 1 with no value). Over amorphous materials of all sorts, they were 1% high and 2% for 50 bond lengths, and 1% high and 13% for 53 coordination numbers. No formation energy or thermal conductivity was compared.", "properties": {"density": {"bar": "met", "least_change_taken_as_resolved": "12%"}, "Young's modulus": {"bar": "missed, with an error in a change of 21% (23% among films), against a bar of 11% and 64% for predicting no change", "least_change_taken_as_resolved": "26%"}, "refractive index": {"bar": "missed, with an error in a change of 4.1% among films, against a bar of 3.5% and 19% for predicting no change", "least_change_taken_as_resolved": "7%"}, "dielectric constant κ": {"bar": "missed, with an error in a change of 37% (45% among films), against a bar of 15% and 90% for predicting no change", "least_change_taken_as_resolved": "57%"}, "Tauc gap": {"bar": "missed, with an error in a change of 23%, against a bar of 9% and 39% for predicting no change", "least_change_taken_as_resolved": "26%"}, "mean bond length": {"bar": "missed, with an error in a change of 2.7% among films, against a bar of 2% and 22% for predicting no change", "least_change_taken_as_resolved": "4%"}, "mean coordination number": {"bar": "missed, with an error in a change of 13% (15% among films), against a bar of 10% and 69% for predicting no change", "least_change_taken_as_resolved": "17%"}}}, "atoms_in_the_cell": {"Al": 4, "Hf": 18, "Nb": 10, "O": 67}, "density_g_per_cm3": 7.298, "youngs_modulus_gpa": 120.955, "mean_coordination": 6.062, "mean_bond_length_angstrom": 2.046, "formation_energy_ev_per_atom": -3.359, "static_dielectric_constant": 19.316, "refractive_index": 2.134, "tauc_gap_ev": 4.44, "bulk_modulus_gpa": 79.634, "shear_modulus_gpa": 48.504, "electronic_dielectric_constant": 4.385, "hse06_gap_between_levels_at_gamma_ev": 4.427, "failures": [], "structure_from_the_learned_potential": {"cubic_cell_side_angstrom": 10.668, "positions_angstrom": {"Al": [[4.556, 9.641, 5.214], [7.055, 0.712, 7.284], [9.067, 7.262, 2.196], [8.413, 2.161, 2.53]], "Hf": [[4.322, 5.378, 7.797], [6.954, 6.157, 4.027], [0.182, 0.61, 2.864], [4.115, 10.404, 8.754], [8.062, 5.58, 8.508], [6.023, 8.045, 7.355], [2.952, 6.596, 4.984], [9.013, 1.201, 10.168], [7.917, 9.211, 4.941], [0.395, 9.747, 5.578], [1.473, 7.354, 8.587], [5.658, 2.693, 8.948], [0.554, 1.604, 7.593], [3.55, 1.954, 6.364], [1.178, 9.747, 0.06], [9.531, 9.111, 8.255], [0.741, 3.201, 4.823], [2.291, 2.557, 1.318]], "Nb": [[0.164, 4.252, 10.376], [5.116, 1.035, 3.368], [7.08, 8.419, 10.48], [4.188, 4.119, 3.402], [4.378, 8.206, 2.198], [3.197, 5.388, 0.054], [10.429, 6.448, 6.101], [7.152, 4.77, 0.885], [1.274, 8.144, 2.787], [8.202, 3.384, 5.916]], "O": [[5.31, 1.111, 7.433], [0.072, 6.864, 2.208], [2.076, 3.491, 10.18], [4.139, 6.726, 0.824], [5.749, 9.18, 9.043], [7.579, 1.642, 5.894], [10.641, 5.084, 4.84], [1.42, 9.908, 3.793], [4.156, 2.281, 2.201], [4.714, 2.762, 4.612], [5.867, 7.341, 2.817], [0.97, 1.034, 5.596], [8.308, 8.417, 1.174], [7.5, 4.211, 4.39], [4.931, 5.549, 4.372], [2.756, 6.878, 2.912], [1.888, 3.092, 6.554], [0.066, 8.34, 9.75], [4.463, 9.346, 6.918], [1.572, 2.213, 3.237], [4.495, 4.408, 9.749], [3.877, 8.371, 4.283], [9.482, 8.287, 6.171], [2.505, 8.788, 1.389], [0.062, 0.336, 9.422], [9.53, 10.215, 4.236], [7.436, 1.524, 8.857], [6.141, 10.128, 4.546], [9.698, 2.314, 3.735], [9.859, 0.134, 7.104], [0.285, 3.534, 1.336], [7.225, 3.823, 7.413], [6.966, 4.096, 9.752], [8.365, 9.966, 9.75], [4.275, 6.849, 6.491], [3.009, 4.472, 1.79], [9.264, 0.936, 1.491], [10.325, 6.389, 8.057], [1.023, 7.671, 4.796], [4.477, 10.233, 2.495], [2.573, 0.899, 7.82], [5.73, 4.53, 2.042], [10.016, 2.979, 6.454], [4.503, 3.449, 7.362], [6.72, 7.556, 5.53], [0.944, 8.843, 7.335], [10.193, 2.78, 9.232], [1.298, 5.903, 10.312], [8.103, 3.115, 1.087], [1.417, 0.813, 1.086], [8.143, 5.75, 2.211], [9.205, 5.228, 10.215], [3.824, 0.532, 4.93], [7.415, 9.695, 6.942], [1.724, 6.222, 6.715], [3.273, 6.522, 9.005], [6.843, 1.513, 2.959], [0.084, 9.399, 1.758], [8.683, 5.578, 6.461], [7.949, 7.7, 8.539], [2.602, 4.552, 4.42], [2.642, 9.192, 9.423], [6.097, 6.12, 8.069], [5.596, 8.891, 0.808], [6.903, 6.515, 10.566], [8.49, 7.593, 3.824], [4.573, 1.343, 9.916]]}}, "structure_relaxed_by_dft": {"cubic_cell_side_angstrom": 10.658, "positions_angstrom": {"Al": [[4.548, 9.629, 5.209], [7.045, 0.722, 7.274], [9.066, 7.251, 2.206], [8.414, 2.173, 2.531]], "Hf": [[4.308, 5.377, 7.785], [6.964, 6.154, 4.043], [0.19, 0.614, 2.867], [4.097, 10.382, 8.742], [8.049, 5.569, 8.498], [6.018, 8.033, 7.35], [2.941, 6.583, 4.981], [8.993, 1.221, 10.172], [7.919, 9.21, 4.946], [0.4, 9.751, 5.57], [1.466, 7.333, 8.583], [5.65, 2.696, 8.941], [0.56, 1.622, 7.596], [3.568, 1.951, 6.356], [1.149, 9.716, 0.064], [9.509, 9.13, 8.246], [0.772, 3.199, 4.813], [2.298, 2.539, 1.295]], "Nb": [[0.165, 4.263, 10.365], [5.126, 1.033, 3.378], [7.085, 8.42, 10.468], [4.197, 4.116, 3.391], [4.387, 8.213, 2.204], [3.206, 5.398, 0.064], [10.399, 6.445, 6.096], [7.157, 4.774, 0.878], [1.279, 8.128, 2.79], [8.216, 3.379, 5.891]], "O": [[5.301, 1.11, 7.425], [0.082, 6.846, 2.209], [2.06, 3.487, 10.147], [4.152, 6.73, 0.83], [5.728, 9.158, 9.041], [7.583, 1.641, 5.886], [10.624, 5.083, 4.847], [1.427, 9.899, 3.781], [4.147, 2.272, 2.21], [4.725, 2.756, 4.615], [5.87, 7.331, 2.833], [0.963, 1.063, 5.557], [8.287, 8.397, 1.193], [7.486, 4.195, 4.365], [4.932, 5.537, 4.374], [2.76, 6.85, 2.91], [1.904, 3.088, 6.558], [0.038, 8.309, 9.73], [4.451, 9.343, 6.914], [1.575, 2.216, 3.207], [4.484, 4.396, 9.734], [3.86, 8.365, 4.274], [9.459, 8.302, 6.174], [2.496, 8.772, 1.382], [0.034, 0.319, 9.415], [9.528, 10.213, 4.235], [7.422, 1.523, 8.85], [6.135, 10.127, 4.556], [9.691, 2.333, 3.743], [9.872, 0.15, 7.081], [0.289, 3.545, 1.333], [7.254, 3.812, 7.404], [6.961, 4.096, 9.737], [8.34, 9.965, 9.761], [4.265, 6.855, 6.485], [3.008, 4.454, 1.779], [9.27, 0.941, 1.501], [10.303, 6.305, 8.047], [1.022, 7.664, 4.8], [4.477, 10.221, 2.498], [2.558, 0.88, 7.794], [5.726, 4.513, 2.04], [10.024, 2.993, 6.451], [4.513, 3.453, 7.35], [6.702, 7.575, 5.517], [0.915, 8.804, 7.323], [10.181, 2.769, 9.222], [1.307, 5.913, 10.329], [8.105, 3.097, 1.063], [1.412, 0.804, 1.063], [8.141, 5.743, 2.219], [9.182, 5.221, 10.222], [3.819, 0.525, 4.925], [7.421, 9.698, 6.953], [1.726, 6.211, 6.721], [3.274, 6.524, 9.002], [6.846, 1.513, 2.939], [0.068, 9.383, 1.771], [8.628, 5.618, 6.415], [7.942, 7.698, 8.532], [2.593, 4.541, 4.417], [2.619, 9.171, 9.412], [6.092, 6.105, 8.054], [5.597, 8.895, 0.81], [6.904, 6.502, 10.547], [8.513, 7.584, 3.841], [4.551, 1.34, 9.901]]}}, "run_times": ["melt and quench on the learned potential PET-MAD-S 1.6 (with VASP's single points, to correct its pressure), 6 runs (99 to 102 atoms): 3,178 to 6,765 s each on 4 vCPUs (AMD EPYC, Intel Xeon).", "r²SCAN+rVV10 relaxation in VASP, 6 runs (99 to 102 atoms): 360 to 1,223 s each on 16 vCPUs (AMD EPYC, Intel Xeon).", "r²SCAN response to a field in VASP, 4 runs (99 to 102 atoms): 1,282 to 2,231 s each on 16 vCPUs (Intel Xeon).", "r²SCAN+rVV10 force constants in VASP, 4 runs (99 to 102 atoms): 625 to 1,077 s each on 16 vCPUs (AMD EPYC, Intel Xeon).", "r²SCAN+rVV10 elastic constants in VASP, 6 runs (99 to 102 atoms): 663 to 1,645 s each on 16 vCPUs (AMD EPYC, Intel Xeon).", "HSE06 levels in VASP, 4 runs (99 to 102 atoms): 174 to 267 s each on 16 vCPUs (AMD EPYC, Intel Xeon).", "r²SCAN optical spectrum in VASP, 4 runs (99 to 102 atoms): 527 to 851 s each on 16 vCPUs (Intel Xeon)."]}